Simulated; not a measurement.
{"material": "amorphous Ta₆₂Cu₃₈", "nominal_atomic_percent": {"Cu": 38.0, "Ta": 62.0}, "how_its_cells_were_made": "The learned potential PET-MAD-S 1.6 cooled 6 melts of about 100 atoms (starting temperature 2400 to 2600 K) at 19 to 21 K/ps, with its pressure corrected to DFT's, to 45% of their starting temperature, and then to 300 K in a few ps. VASP, in r²SCAN at one k-point, without spin, then relaxed each glass's atoms and volume at 0 K. So fast a quench leaves more disorder than a real glass has, and the composition may really crystallise or unmix.", "cells": 6, "density": {"method": "The volume that VASP's r²SCAN gave after the learned potential's quench.", "known_error": "Against 31 measured amorphous metals it was 3% high on average, and its root-mean-square error in a change was 9%.", "g_per_cm3": 14.2}, "resistivity": {"method": "Calculated by the Kubo–Greenwood formula, in r²SCAN without spin, by our plane-wave PAW DFT code, at 500 eV on a shifted 3×3×3 mesh. The formula's delta function is broadened to a half-width of 0.1 eV at 1/e of its height. The cells' conductivities are averaged over the axes and then over the cells. The structure is VASP's relaxed one, with no thermal motion, so the temperature enters only by the Fermi function. Spin–orbit coupling, localisation beyond the cell, and a real sample's impurities, voids and surfaces are left out.", "known_error": "It narrowly missed our bar on 93 measured amorphous metals with under 40% of Mn, Fe and Co. It was about 10% low on average, and the root-mean-square error of the logarithm was 26% (32% among films), against 53% for one constant. By a split made afterwards, the 71 that are based on transition metals give 21% against 28%, with 83% of clearly different pairs in the right order, where our bar is 85%. All ten that measure over 300 µΩ cm came out at 0.4 to 0.7 of that. Only one of the 93 held nitrogen, and none was a boride or phosphide of an early transition metal.", "numerical_tests": "In tests on other cells, a 4×4×4 mesh moved seven resistivities by −2 to +7%. In PBEsol, 200 atoms moved three glasses' by about 1%, and raised a better conductor's by 19%. Our own sum on VASP's matrix elements agreed within 3% in three cells, in r²SCAN and PBEsol.", "cautions": ["Some of these results are doubtful; see the notes after them."], "at_300_k_microohm_cm": 153.0, "its_standard_error_over_the_cells": 3.0, "by_cell_microohm_cm": {"1": 150.0, "2": 152.0, "3": 163.0, "4": 153.0, "5": 143.0, "6": 156.0}, "at_other_broadenings_microohm_cm": {"0.05 eV": 157.0, "0.2 eV": 151.0, "0.4 eV": 148.0}, "notes_on_the_results": {"cautions": ["In cell 2, Bragg reflections are stronger than in most of our glasses, and such partial order can lower the resistivity.", "Among the checked alloys that were calculated at 100 to 200 µΩ cm, one constant did as well as this method (22%), so a small difference from another such alloy may not be real."]}}, "thermal_conductivity": {"method": "The electrons' part is from the same Kubo–Greenwood sums, in r²SCAN without spin, by our plane-wave PAW DFT code. The vibrations' part is by the harmonic theory of Allen and Feldman, in r²SCAN without spin, by our plane-wave PAW DFT code. That relaxed the atoms of cells 1 and 2 again, and found the force constants by perturbation theory, at 500 eV and Γ with the levels smeared by 0.2 eV. They were interpolated to 4×4×4 wavevectors, and the theory's delta function was given a standard deviation of 0.45 meV. The structure is frozen at every temperature. Anharmonicity and the long free paths of sound waves are left out.", "known_error": "It failed our check on 17 totals from laboratories, with a root-mean-square error of the logarithm of 44%, against 42% for a guess from one resistivity for all. Without one paper's three Fe–Sn films, whose values are indirect, those are 27 and 39%. By a split made afterwards, the seven non-magnetic ones, all bulk glasses of Zr or Pd, give 9 and 15%, but are too few to judge by. The electrons' part has the resistivity's error. In five non-magnetic glasses the vibrations' part was 0.4 to 0.8 of what the measured total leaves after the Wiedemann–Franz law. Only room temperature was compared.", "total_at_300_k_w_per_m_k": 5.29, "electrons_part_at_300_k_w_per_m_k": 4.75, "their_lorenz_number_v2_per_k2": 2.42e-08, "vibrations_part_at_300_k_w_per_m_k": 0.53, "total_by_temperature_w_per_m_k": {"100 K": 2.05, "150 K": 2.89, "200 K": 3.7, "250 K": 4.5, "300 K": 5.29, "400 K": 6.87, "500 K": 8.45, "600 K": 10.1}}, "thermopower": {"method": "The same Kubo–Greenwood sums, in r²SCAN without spin, by our plane-wave PAW DFT code.", "known_error": "It isn't converged in the mesh or the broadening, and halving or doubling that flipped its sign in about a third of 270 alloys. In three papers' nine glasses, eight of them based on Ca or Ga, its sign was right, and its root-mean-square error was 4 µV/K, against 6 for guessing zero. It didn't follow their changes with composition.", "at_300_k_microvolt_per_k": 2.8, "its_standard_error_over_the_cells": 1.0, "at_other_broadenings_microvolt_per_k": {"0.05 eV": 4.1, "0.2 eV": 2.8}}, "density_of_states": {"method": "Our sums over the same levels, in r²SCAN without spin, by our plane-wave PAW DFT code, each broadened by exp(−x²/s²) with s = 0.15 eV, and counting both spins.", "known_error": "It wasn't checked against measurements. A measured Sommerfeld coefficient is larger than the bare one, by the electrons' coupling to vibrations and spins.", "at_the_fermi_level_per_ev_and_atom": 0.71, "bare_sommerfeld_coefficient_mj_per_k2_and_mole_of_atoms": 1.7, "by_depth_below_the_fermi_level_per_ev_and_atom": {"0.5 eV": 0.87, "1 eV": 0.97, "1.5 eV": 1.02, "2 eV": 0.92, "2.5 eV": 1.19, "3 eV": 1.75, "3.5 eV": 1.97, "4 eV": 1.93, "4.5 eV": 1.42, "5 eV": 1.08, "5.5 eV": 0.36, "6 eV": 0.22, "6.5 eV": 0.13, "7 eV": 0.15, "7.5 eV": 0.09, "8 eV": 0.09}}, "thermodynamics": {"method": "Our harmonic sums over the modes of cells 1 and 2, in r²SCAN without spin, by our plane-wave PAW DFT code, at constant volume and with no part for electrons or spins.", "known_error": "They weren't checked against measurements. They leave out anharmonicity, expansion, the glass transition and the configurational entropy.", "heat_capacity_j_per_g_k": {"100 K": 0.13, "150 K": 0.155, "200 K": 0.166, "250 K": 0.172, "300 K": 0.175, "400 K": 0.178, "500 K": 0.18, "600 K": 0.181}, "vibrational_entropy_at_300_k_j_per_k_and_mole_of_atoms": 38.0, "zero_point_energy_mev_per_atom": 26.2}, "run_times": ["r²SCAN ground state and Kubo–Greenwood sums in our DFT code, 6 runs (100 atoms): 380 to 431 s each on 16 vCPUs (AMD EPYC).", "r²SCAN relaxation, perturbation theory and Allen–Feldman sums in our DFT code, 2 runs (100 atoms): 843 to 862 s each on 16 vCPUs (AMD EPYC)."]}